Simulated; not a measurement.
{"formula": "C5H7N2O3PZn", "space_group": "P2_1/c", "property": "Bader charges", "method": {"name": "r²SCAN+rVV10, with Bader's analysis of the density", "program": "our DFT code", "known_error": "In our tests on over 100 crystals, our DFT code's and VASP's mean charges of an element differed by 0.01 e in the median, and by about 0.3 e at most, in perchlorates, where our DFT code's match a calculation with all the electrons."}, "notes": ["Sites are numbered by element in the order of the structure's list, and are given only where an element's atoms differ by 0.05 e or more.", "A Bader charge is not an oxidation state: in a salt it's usually smaller, and in an alloy it also counts how the atoms share the space.", "Our own script averages the atoms' charges, and gives any maximum of the density on a bond between two like atoms of a non-metal or metalloid to those atoms.", "The remaining notes are on the crystal's structure and ground state.", "The gap in r²SCAN+rVV10 is typically 20 to 30% too narrow, by our tests."], "structure": {"cell": {"a": 11.097, "b": 6.963, "c": 10.226, "beta": 111.78}, "sites": [["Zn", "4e", 0.1277, 0.0329, 0.2071], ["C", "4e", 0.2458, 0.6637, 0.1599], ["C", "4e", 0.3467, 0.5266, 0.1944], ["C", "4e", 0.3643, 0.6629, 0.862], ["C", "4e", 0.4562, 0.5512, 0.3127], ["C", "4e", 0.4658, 0.7096, 0.4006], ["P", "4e", 0.1494, 0.122, 0.9083], ["O", "4e", 0.0378, 0.0372, 0.7848], ["O", "4e", 0.1099, 0.165, 0.0342], ["O", "4e", 0.208, 0.199, 0.3688], ["N", "4e", 0.1412, 0.6459, 0.0405], ["N", "4e", 0.2567, 0.6817, 0.744], ["H", "4e", 0.0582, 0.7216, 0.0232], ["H", "4e", 0.1307, 0.5203, -0.012], ["H", "4e", 0.2498, -0.0146, 0.953], ["H", "4e", 0.3343, 0.096, 0.6257], ["H", "4e", 0.3655, 0.537, 0.9247], ["H", "4e", 0.4498, 0.2323, 0.0043], ["H", "4e", 0.4661, 0.5534, 0.6613]], "relaxed_in": "r²SCAN+rVV10", "starting_structure": "a measured one from the Crystallography Open Database"}, "values": {"mean_charges_e": {"Zn": 1.36, "C": 0.3, "P": 3.67, "O": -1.52, "N": -1.33, "H": 0.1}, "charges_of_unlike_sites_e": {"C1": 1.09, "C2": -0.01, "C3": 0.47, "C4": -0.04, "C5": -0.02, "N1": -1.3, "N2": -1.36, "H1": 0.49, "H2": 0.46, "H3": -0.59, "H4": 0.09, "H5": 0.1, "H6": 0.08, "H7": 0.07}, "mean_basin_volumes_Å3": {"Zn": 10.8, "C": 10.0, "P": 3.7, "O": 16.7, "N": 14.7, "H": 5.5}}, "ground_state": {"method": "r²SCAN+rVV10", "program": "our DFT code", "energy_above_hull_meV_per_atom": 146, "magnetic_order": "none"}, "notes_on_the_results": {"notes": ["The remaining notes are on the crystal's structure and ground state.", "Its volume ends 6% smaller than in the measured structure from which it began. The calculation leaves out thermal and zero-point expansion."]}, "run_times": {"this_property": ["Our DFT code, r²SCAN+rVV10 single point with Bader charges (76 atoms, 60 k-points): 48 s on 16 vCPUs (AMD EPYC)."]}}